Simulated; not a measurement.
{"series": "Planar faults in hcp Mg", "what_changes": "the fault or slip", "about": "These values are gathered from the members' own records, and the series may have further members that aren't given here. A pair of members is compared in the methods that have both. The methods disagree on it if two put it in opposite orders, each by more than any stated margin, and it's otherwise too close to tell if one is within that margin. Signs are counted likewise. A percentage is null where the mean size is within the margin. Agreement between methods doesn't show that they're right.", "quantities": [{"quantity": "the fault's energy, in mJ/m²", "methods_and_checks": [{"for": ["I1 stacking fault on (0 0 0 1)", "I2 stacking fault on (0 0 0 1)", "I3 (T2) stacking fault on (0 0 0 1)", "extrinsic stacking fault on (0 0 0 1)", "inclusion of four cubically stacked layers on (0 0 0 1)"], "about": "r²SCAN relaxed a member in the DFT code, with plane waves and PAW, and any other functional is a single point on that structure, scaled to its own volume but for HSE06 and TASK. Against measured intrinsic faults in eight fcc metals, three of them from compilations, the median error was 7% (11 mJ/m²) in r²SCAN, 9% in PBEsol and 21% in RPBE. Other stackings weren't checked, nor any hcp metal but Co."}, {"for": ["coherent twin boundary on (1 0 -1 1)", "coherent twin boundary on (1 0 -1 2)"], "about": "r²SCAN relaxed a member in the DFT code, with plane waves and PAW, and any other functional is a single point on that structure, scaled to its own volume but for HSE06 and TASK. Boundaries of this sort haven't been checked against measurements."}], "members": [{"member": "I1 stacking fault on (0 0 0 1)", "r2SCAN": 25.3, "PBEsol": 17.9, "RPBE": 16.6, "LDA": 18.5}, {"member": "I2 stacking fault on (0 0 0 1)", "r2SCAN": 50.7, "PBEsol": 35.9, "RPBE": 33.1, "LDA": 37.1}, {"member": "I3 (T2) stacking fault on (0 0 0 1)", "r2SCAN": 56.4, "PBEsol": 41.2, "RPBE": 38.3, "LDA": 42.5}, {"member": "coherent twin boundary on (1 0 -1 1)", "r2SCAN": 97.9, "PBEsol": 88.0, "RPBE": 81.8, "LDA": 90.5}, {"member": "coherent twin boundary on (1 0 -1 2)", "r2SCAN": 146.0, "PBEsol": 129.0, "RPBE": 120.0, "LDA": 133.0}, {"member": "extrinsic stacking fault on (0 0 0 1)", "r2SCAN": 79.4, "PBEsol": 56.5, "RPBE": 52.1, "LDA": 58.4}, {"member": "inclusion of four cubically stacked layers on (0 0 0 1)", "r2SCAN": 111.0, "PBEsol": 80.0, "RPBE": 73.9, "LDA": 82.7}], "agreement": {"margin": 2.0, "all methods": {"on_each_member's_sign": {"agree": 7, "disagree": 0}, "on_each_pair's_order": {"agree": 20, "disagree": 1}}, "PBEsol against r2SCAN": {"on_each_member's_sign": {"agree": 7, "disagree": 0}, "on_each_pair's_order": {"agree": 20, "disagree": 1}, "mean_difference": -16.9, "mean_absolute_difference_as_percent_of_the_mean_size": 20.9, "mean_absolute_difference_in_changes_between_members_as_percent_of_their_mean_size": 18.9}, "RPBE against r2SCAN": {"on_each_member's_sign": {"agree": 7, "disagree": 0}, "on_each_pair's_order": {"agree": 20, "disagree": 1}, "mean_difference": -21.6, "mean_absolute_difference_as_percent_of_the_mean_size": 26.6, "mean_absolute_difference_in_changes_between_members_as_percent_of_their_mean_size": 22.1}, "LDA against r2SCAN": {"on_each_member's_sign": {"agree": 7, "disagree": 0}, "on_each_pair's_order": {"agree": 20, "disagree": 1}, "mean_difference": -14.9, "mean_absolute_difference_as_percent_of_the_mean_size": 18.4, "mean_absolute_difference_in_changes_between_members_as_percent_of_their_mean_size": 17.7}}}]}